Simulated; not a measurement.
{"film": "amorphous InGaZnO₄ (cooled at 3 K/ps)", "defect": "an oxygen vacancy", "method": "Plane-wave PAW DFT in VASP 6.6.1, with the potentials In_d, Ga_d_GW, Zn, O and H, at 450 eV, in a periodic amorphous cell of about 72 metal atoms, made self-consistent at the one k-point (¼, ¼, ¼). Each run begins with a rough one in PBEsol, which in a charged cell gives a BRMIX warning, as it starts from neutral atoms. Every run is a single point at a structure that r²SCAN relaxed in our DFT code, in a cell that a learned potential had quenched. A defect's structure is a minimum from a search about one site. It needn't be the lowest there, nor its charge the stable one. The cell has one defect for about 100 O, and a uniform background cancels any charge. Its O are matched to the perfect film's by the least movement, which also names any vacant site, and a distance from the defect is from the nearest of that site and its H. r²SCAN and LAK are meta-GGAs, and HSE06 is a screened hybrid. A shift is a core electron's binding energy, as XPS sees it, less its element's mean in the perfect cell. An initial-state shift has no hole, and is that of the depth of r²SCAN's 1s level, for the metals too. A shift with the hole comes from the cost in total energy of taking an electron from one atom's O 1s, In 3d, Ga 2p or Zn 2p shell and out of the cell, while the valence electrons relax, without spin, and the atoms and the other core electrons are held. That cost less the 1s level's depth is set against its mean over eight O, or two atoms of that metal, drawn at random from the perfect cell, and the difference is added to the initial-state shift. A defect's cell is aligned with the perfect one on the levels of the half of the atoms that lie furthest from the defect. The atoms described are any hydroxyl's O, the nearest metal to any H on metal and, where electrons are trapped, the nearby metal or pair of metals whose spheres gain most s electrons in r²SCAN. Beside an H, those must also match the metals that hold the electrons in our DFT code. If that leaves no O or no metal, the most changed one is added, which is that within 4 Å whose 1s level the defect moves most, up or down. In, Ga and Zn count as bonded to O within 2.65, 2.35 and 2.5 Å, and to H within 2.45, 2.2 and 2.25, and H to O within 1.3.", "film's_making": "The film is modelled by 8 cubic, periodic and stoichiometric cells of 168 atoms, with no surface and no hydrogen of their own. A learned potential cooled each from a melt, at 3 K/ps from 1,900 to 700 K, at no pressure. r²SCAN relaxed the cells to zero pressure, though a cube keeps a shear stress of about 1 GPa, and aged them: it put a vacancy (neutral, and +2) or a proton at each O, or a hydride beside each metal atom, relaxed, undid that and relaxed again, and kept any form that was over 0.04 eV lower with no O–O or metal–metal bond. A wider search can still find lower ones. A sputtered or ALD film isn't made so, and its structure may differ.", "known_errors": "An initial-state shift can have the wrong sign beside a defect: in our first 450 or so defects, r²SCAN's hole added 0.4 to 1.0 eV at a hydroxyl, and took 0.3 to 1.0 eV from a metal with trapped electrons, 0.2 ± 0.1 from a hydride's metal and 0.1 ± 0.2 from an O beside a vacancy. Beside a charged defect that was alone, with no free carriers, the shifts would be roughly 0.2 eV higher for each positive charge and lower for each negative one, which can be 100% of them, and that isn't added. The few drawn atoms leave the zero of the shifts with a hole unsure by about 0.04 eV, or 8% of a shift of 0.5 eV. In five defects' cells, a cutoff of 600 eV or four k-points moved r²SCAN's shifts by at most 0.01 eV, or 2% of their mean size. Between gases, such shifts were within about 5% of those of PySCF with all electrons, though each metal had only two or three gases. No larger cell was tried, and no second code has repeated a film.", "lab_check": "Against hydroxyls' measured O 1s shifts in eight crystalline hydroxides and oxyhydroxides, r²SCAN's were 14% (0.16 eV) off on average, mostly too small, which passes our bar of 25%. LAK's and HSE06's were 12% off. In amorphous InGaZnO₄, ZnGa₂O₄ and ZnAl₂O₄, seven separations of O 1s from a metal's line, less the same in that metal's own oxide, were 92% (0.23 eV) off in r²SCAN, which misses that bar, though the sources themselves scatter by 0.1 to 0.3 eV. The shifts of metal–metal bonds in GaSe and InSe had the right sign and were 33% too small, but are too few for a test. No shift at a vacancy or a hydride was checked.", "series": "XPS shifts: oxygen vacancies in amorphous InGaZnO₄ (cooled at 3 K/ps)", "cell": {"name": "cell 1, site 140", "atoms_with_no_defect": "In24 Ga24 Zn24 O96", "side_Å": 12.86, "film's_density_g/cm³": 5.88}, "charge": "+2", "metals_about_the_vacant_site_in_the_perfect_film": "InGa2", "atoms_within_4_Å_of_the_defect_or_described_below,_by_their_numbers_in_this_cell,_xyz_in_Å": "the vacant site: 0.00 0.00 0.00; Ga 29: -1.76 -1.11 -1.27; O 74: 1.32 -0.93 -1.95; O 154: -0.59 -2.40 -0.64; Zn 60: 0.47 0.61 -2.58; Ga 41: 2.51 -0.84 -0.64; In 6: 0.36 0.91 2.58; Zn 52: 0.39 -2.47 1.20; O 87: -2.80 -0.25 0.02; O 162: 2.66 0.96 -0.16; O 111: 0.64 -1.12 2.66; O 163: -1.41 0.06 -2.65; O 113: -1.69 1.18 2.25; Zn 63: -2.58 1.67 0.33; O 138: 1.00 2.57 1.41; O 155: 2.24 -2.27 0.54; O 97: -1.43 3.04 -0.12; In 9: 1.74 2.85 -0.71; Zn 71: -2.80 -0.43 2.07; O 78: 0.58 2.50 -2.42; Zn 57: 0.78 -2.75 -2.29", "about_this_form": ["A wider search in r²SCAN has since found a lower form at this site and charge."], "atoms": [{"line": "O 1s of atom 154", "is": "the most changed O within 4 Å", "neighbours_(and_how_many_O_each_metal_has)": "Ga at 1.86 Å (4 O), Zn at 2.02 Å (4 O), Zn at 2.08 Å (4 O), Zn at 2.17 Å (4 O)", "from_the_defect_Å": 2.56, "in_the_perfect_film": "Ga at 1.88 Å (5 O), Zn at 1.97 Å (4 O), Zn at 2.12 Å (4 O), Zn at 2.13 Å (4 O)", "moved_from_there_Å": 0.17, "initial-state_shift_in_r²SCAN_eV": 0.63, "of_which_the_change_from_the_perfect_film_eV": 0.37, "shift_with_the_hole_eV": {"r²SCAN": 0.53, "LAK": 0.53, "HSE06": 0.57}}, {"line": "In 3d of atom 6", "is": "the most changed metal within 4 Å", "neighbours": "O at 2.05, 2.09, 2.13 and 2.26 Å; nearest metal Ga at 3.19 Å", "from_the_defect_Å": 2.76, "in_the_perfect_film": "O at 2.06, 2.07, 2.11 and 2.13 Å; nearest metal Ga at 3.15 Å", "moved_from_there_Å": 0.67, "initial-state_shift_in_r²SCAN_eV": 1.12, "of_which_the_change_from_the_perfect_film_eV": 0.45, "shift_with_the_hole_eV": {"r²SCAN": 0.94, "LAK": 0.96, "HSE06": 1.03}}], "other_atoms_within_4_Å": {"columns": "the atom (and its neighbours), its distance from the defect in Å, its initial-state shift in r²SCAN, and the change in that from the perfect film, in eV", "rows": ["Ga 29 (4 O, was 5 O) 2.44 0.47 0.22", "O 74 (GaZn2) 2.53 -0.20 0.23", "Zn 60 (4 O) 2.69 0.33 0.10", "Ga 41 (4 O) 2.73 -0.14 0.07", "Zn 52 (4 O) 2.77 0.33 -0.04", "O 87 (InGaZn2) 2.81 0.62 0.17", "O 162 (In2Ga) 2.83 0.02 0.04", "O 111 (In2Zn) 2.96 0.30 0.17", "O 163 (Ga2Zn) 3.00 0.74 0.35", "O 113 (InZn3) 3.05 0.37 0.11", "Zn 63 (4 O) 3.09 0.27 0.04", "O 138 (In3Ga) 3.09 0.87 0.00", "O 155 (InGaZn2) 3.23 0.50 0.04", "O 97 (In2Zn) 3.36 -0.48 0.01", "In 9 (5 O) 3.41 0.49 0.09", "Zn 71 (4 O) 3.51 0.30 0.09", "O 78 (In2Zn2) 3.53 0.24 0.09", "Zn 57 (4 O) 3.66 0.28 0.23"]}, "initial-state_shifts_in_r²SCAN_of_the_cell's_95_O": {"mean_change_from_the_perfect_film_of_the_11_within_4_Å_eV": 0.14, "greatest_eV": {"here": 1.06, "at_the_same_sites_in_the_perfect_film": 0.87}, "number_over_+0.8_eV": {"here": 3, "at_the_same_sites_in_the_perfect_film": 1}}, "rough_addition_to_the_shifts_beside_the_defect_if_it_were_alone,_with_no_background_or_free_carriers,_as_a_point_charge_in_the_film's_calculated_static_permittivity_eV": 0.41, "mean_seconds_for_one_hole_on_16_vCPUs,_with_the_last_two_starting_from_r²SCAN's_orbitals": {"the start in PBEsol": 272, "r²SCAN": 444, "LAK": 488, "HSE06": 2462}, "run_times": ["r²SCAN ground state, with core levels and field gradients, in VASP, 2 runs (167 to 168 atoms): 471 to 571 s each on 16 vCPUs (Intel Xeon).", "single points with a core hole in r²SCAN, then LAK, then HSE06, in VASP, 2 runs (167 atoms): 3,246 to 4,090 s each on 16 vCPUs (Intel Xeon).", "LAK ground state, with core levels and field gradients, in VASP (167 atoms): 685 s on 16 vCPUs (Intel Xeon).", "HSE06 ground state, with core levels and field gradients, in VASP (167 atoms): 4,225 s on 16 vCPUs (AMD EPYC)."]}